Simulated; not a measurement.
{"formula": "RaPuCl6", "space_group": "R-3", "property": "relaxed structure and formation energy", "method": {"name": "r²SCAN+U (U = 1 eV on Pu)", "program": "dft", "known_error": "On 18 oxides and halides of Np and Pu in our tests, each left out of the fit of its elements' energies, it missed measured formation enthalpies by 0.04 eV per atom on average, but, partly against estimated enthalpies, it put some halides 0.05 to 0.27 too low."}, "notes": ["DFT took every step of the relaxation. No distortion of lower symmetry was looked for, except any that an order of spins or orbitals brings, so the crystal may be unstable against one.", "The values with spin–orbit coupling rest on a further run, with no atom moved and the spins started along c. All the others leave it out.", "The hull is built from a list of measured and predicted phases of these elements, in the same method. Most of those were relaxed by a learned potential and then loosely by DFT, which in a few left the potential's cell as it was.", "The energies of the metals with a U, and of O₂, F₂ and Cl₂, each have a shift that is fitted to measured formation enthalpies.", "The density takes Pu's mass number as 244.", "The formation energy is relative to bcc Ra, Pu's fitted energy and Cl₂'s fitted energy.", "Our list of phases has no other structure of this formula, so none was compared.", "Nearly all the compounds of Ra from which the hull is built are copies of like elements' compounds, so a missing competing phase is likelier than usual.", "The moments on plutonium are the spins alone, without the orbital moment, which opposes the spin and is usually as large or larger. The real moments on plutonium, and their order, may be quite different, or they may vanish.", "Radium and plutonium have no stable isotopes, so this crystal is radioactive.", "The formation energy isn't corrected for spin–orbit coupling.", "In our tests on NpO₂ and PuO₂, the gap in r²SCAN+U was 0.9 to 1.4 eV too narrow (against the measured gaps in McCleskey et al., J. Appl. Phys. 113, 013515, 2013).", "r²SCAN+U can choose the wrong magnetic order, or give one to a crystal that really has none."], "caution": "Some of these results are doubtful; see the notes after them.", "values": {"formation_energy_eV_per_atom": -2.327, "energy_above_hull_meV_per_atom": 21, "band_gap_eV": 1.67, "gap_is_direct": false, "least_direct_gap_eV": 1.73, "density_g_per_cm3": 4.15, "volume_Å3_per_atom": 34.16, "magnetic_order": "ferromagnetic", "kind_of_order_is_decided_in_this_method": false, "net_moment_μB_per_formula_unit": 4.0, "band_gap_with_spin_orbit_eV": 1.8, "dimensions_of_bonding": 3, "is_polar": false, "nearest_neighbours_Å": {"Pu–Cl": 2.61, "Ra–Cl": 3.2}, "neighbours": {"Ra": "6 Cl at 3.20 Å [RaCl₆ octahedron]", "Pu": "6 Cl at 2.61 Å [PuCl₆ octahedron]", "Cl": "1 Pu at 2.61 Å and 1 Ra at 3.20 Å"}, "lowest_mixture_of_other_formulas": [{"formula": "PuCl4", "space_group": "I4_1/a", "share_of_atoms": 0.625, "formation_energy_eV_per_atom": -2.027, "structure_is_by_analogy": true}, {"formula": "RaCl2", "space_group": "Fm-3m", "share_of_atoms": 0.375, "formation_energy_eV_per_atom": -2.88, "structure_is_by_analogy": true}], "energy_above_that_mixture_meV_per_atom": 21}, "structure": {"cell": {"a": 6.854, "c": 20.148}, "sites": [["Ra", "3a", 0, 0, 0], ["Pu", "3b", 0, 0, 0.5], ["Cl", "18f", 0.0487, 0.3263, 0.4225]], "relaxed_in": "r²SCAN+U (U = 1 eV on Pu)", "before_relaxation": {"source": "a guess, made by putting other elements into another crystal's structure, with its cell estimated from like compounds, by learned potentials and a fit to DFT's volumes", "space_group": "R-3", "cell": {"a": 7.092, "c": 18.389}, "sites": [["Ra", "3a", 0, 0, 0], ["Pu", "3b", 0, 0, 0.5], ["Cl", "18f", 0.0163, 0.3104, 0.4234]]}}, "notes_on_the_results": {"notes": ["Through its 6 Cl, Ra shares corners with 6 Pu. Through its 6 Cl, Pu shares corners with 6 Ra.", "The relaxed crystal is itself among the listed phases, one built by analogy with a form of BaPuCl₆.", "The magnetic order is undecided, since the lowest states are too close to rank with confidence.", "The gap depends on the order: in r²SCAN+U and on the same k-points, another state, with opposed spins and no net moment, has a gap that is 0.10 eV wider.", "The magnetic order is in doubt, since the runs that ranked the orders may have filled the orbitals differently.", "Occupations of the f shells' natural orbitals, out of 1 for each spin, with U = 1 eV on Pu: Pu, majority 0.99 × 4, 0.19 × 2, 0.08 and minority 0.12 × 2, 0.09, 0.04 × 2, 0.03, 0.00. These 5f orbitals are found without spin–orbit coupling, which would mix them, so the real states are combinations of them.", "The electrons with a U may settle in several states, and this is the lowest that a search found in this cell.", "The band gap is indirect, from Γ to the zone-boundary point k = (0, 0, 1.5). Both edges of the gap belong to the majority spin. The least direct gap within one spin lies at Γ. Here k is in the reciprocal axes of the conventional cell."]}, "run_times": {"relaxation_and_ground_state": ["r²SCAN+U single point, 10 runs (spin-polarised): from 16 s (8 atoms, 25 k-points, light settings) to 5.5 min (16 atoms, 16 k-points, light settings) on 4 vCPUs (Intel Xeon), summing to 23 min.", "r²SCAN+U single point, 7 runs (spin-polarised): from 20 s (16 atoms, 32 k-points, light settings) to 2.4 min (8 atoms, 196 k-points) on 16 vCPUs, summing to 8.4 min.", "r²SCAN+U search for the lowest filling of the orbitals, 2 runs (8 atoms, spin-polarised, light settings): 1.8 min (2×2×2 k-mesh) and 2.3 min (16 k-points) on 4 vCPUs (Intel Xeon).", "r²SCAN+U relaxation, with its SCF unconverged, 2 runs (8 atoms, 50 k-points, spin-polarised): 43 s and 2.1 min (6 steps) on 16 vCPUs (Intel Xeon).", "r²SCAN+U relaxation, 3 runs (8 atoms, 50 k-points, spin-polarised): from 20 s (2 steps) to 4.7 min (11 steps) on 16 vCPUs, summing to 5.8 min.", "r²SCAN+U single point, with its SCF unconverged (16 atoms, 16 k-points, spin-polarised, light settings): 4.3 min on 4 vCPUs (Intel Xeon).", "r²SCAN+U single point with band energies, 2 runs (8 atoms, 196 k-points, spin-polarised): 12 s (bands at 7 k-points) and 35 s (bands at 36 k-points) on 16 vCPUs.", "r²SCAN+U single point with band energies (8 atoms, 25 k-points, bands at 10 k-points, spin-polarised): 57 s on 4 vCPUs (Intel Xeon).", "r²SCAN+U+SOC single point with band energies, 2 runs (8 atoms, 25 k-points): 76 s (with a search for the band edges over many further k-points) and 2.2 min (bands at 10 k-points) on 16 vCPUs.", "Together these used 7.8 vCPU-hours."]}}